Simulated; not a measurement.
{"formula": "Ag2O3", "space_group": "Fdd2", "property": "electronic permittivity and Born charges", "method": {"name": "HSE06 perturbation theory, with the ions held, on the structure from r²SCAN", "program": "dft", "known_error": "In our tests of HSE06 on 19 crystals without moments, the electronic permittivity was typically 2% from the measured one, and at worst 35% too low."}, "notes": ["The indices and the reflectance, at normal incidence, hold well below the gap and above the vibrations, and the polarisability is by Clausius and Mossotti's relation. A single permittivity is a mean over directions, and the single index and the reflectance follow from the mean electronic permittivity. The principal indices are listed lowest first, and the birefringence is their spread.", "Tensors have x along a and y in the plane of a and b, and a Born tensor is that of the atom at its site's listed position, with a row for each direction of the field. An element's sites are numbered in the structure's order.", "The structure's stability wasn't tested in HSE06.", "The remaining notes are on the crystal's structure and ground state.", "In our tests on oxides and fluorides of Cu or Ag that is beyond divalent, the gap in r²SCAN was typically 45 to 65% narrower than HSE06's, which may itself be too wide."], "caution": "Some of these results are doubtful; see the notes after them.", "values": {"electronic_permittivity": 8.76, "refractive_index": 2.96, "principal_refractive_indices": [2.45, 3.087, 3.28], "birefringence": 0.83, "reflectance_below_the_gap": 0.245, "electronic_polarisability_Å3_per_formula_unit": 10.8, "electronic_permittivity_tensor": [[10.8, 0, 0], [0, 9.53, 0], [0, 0, 6.0]], "born_charges_e": [{"site": "Ag", "mean": 2.42, "tensor": [[2.93, -0.64, 0.78], [-0.97, 2.68, 0.9], [0.17, 0.72, 1.65]]}, {"site": "O1", "mean": -1.31, "tensor": [[-2.02, 0.7, 0], [0.72, -0.77, 0], [0, 0, -1.15]]}, {"site": "O2", "mean": -1.76, "tensor": [[-1.92, -0.19, 0.89], [-0.43, -2.3, -0.25], [0.51, -0.29, -1.07]]}]}, "structure": {"cell": {"a": 10.497, "b": 12.904, "c": 3.694}, "sites": [["Ag", "16b", 0.1175, 0.2035, 0], ["O", "8a", 0, 0, 0.0864], ["O", "16b", 0.0173, 0.3323, 0.1198]], "relaxed_in": "r²SCAN", "starting_structure": "a measured one from the Crystallography Open Database"}, "ground_state": {"method": "r²SCAN", "program": "dft", "energy_above_hull_meV_per_atom": 86, "magnetic_order": "none"}, "notes_on_the_results": {"notes": ["Where the gap without exact exchange is narrow or closed, as it is here, HSE06's electronic permittivity can be far off."]}, "run_times": {"this_property": ["HSE06 single point (10 atoms, 81 k-points): 23 s on 16 vCPUs (AMD EPYC).", "HSE06 DFPT permittivity and Born charges with their ground state (10 atoms, 81 k-points): 14 min on 16 vCPUs (Intel Xeon).", "Together these used 3.8 vCPU-hours."]}}